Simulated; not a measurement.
{"formula": "MgZn6Ga6", "space_group": "Immm", "property": "Bader charges", "method": {"name": "r²SCAN, with Bader's analysis of the density", "program": "our DFT code", "known_error": "In our tests on over 100 crystals, our DFT code's and VASP's mean charges of an element differed by 0.01 e in the median, and by about 0.3 e at most, in perchlorates, where our DFT code's match a calculation with all the electrons."}, "notes": ["Sites are numbered by element in the order of the structure's list, and are given only where an element's atoms differ by 0.05 e or more.", "A Bader charge is not an oxidation state: in a salt it's usually smaller, and in an alloy it also counts how the atoms share the space.", "Our own script averages the atoms' charges, and gives any maximum of the density on a bond between two like atoms of a non-metal or metalloid to those atoms.", "Electrons between the atoms, as in an electride, count as an atom's unless the density has a maximum there."], "structure": {"cell": {"a": 5.188, "b": 8.928, "c": 9.303}, "sites": [["Mg", "2a", 0, 0, 0], ["Zn", "4j", 0.5, 0, 0.265], ["Zn", "8k", 0.25, 0.25, 0.25], ["Ga", "4g", 0, 0.3219, 0], ["Ga", "4h", 0, 0.3449, 0.5], ["Ga", "4i", 0, 0, 0.3601]], "relaxed_in": "r²SCAN", "starting_structure": "a calculated one from the Alexandria database"}, "values": {"mean_charges_e": {"Mg": 1.54, "Zn": -0.02, "Ga": -0.24}, "charges_of_unlike_sites_e": {"Ga1": -0.2, "Ga2": -0.42, "Ga3": -0.09}, "mean_basin_volumes_Å3": {"Mg": 7.6, "Zn": 14.9, "Ga": 19.7}}, "ground_state": {"method": "r²SCAN", "program": "our DFT code", "energy_above_hull_meV_per_atom": 97, "magnetic_order": "none"}, "run_times": {"this_property": ["Our DFT code, r²SCAN single point with Bader charges (13 atoms, 500 k-points): 9 s on 16 vCPUs (AMD EPYC)."]}}